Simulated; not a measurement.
{"formula": "Y2O3", "space_group": "P2_1/m", "property": "Bader charges", "method": {"name": "r²SCAN, with Bader's analysis of the density", "program": "our DFT code", "known_error": "In our tests on over 100 crystals, our DFT code's and VASP's mean charges of an element differed by 0.01 e in the median, and by about 0.3 e at most, in perchlorates, where our DFT code's match a calculation with all the electrons."}, "notes": ["Sites are numbered by element in the order of the structure's list, and are given only where an element's atoms differ by 0.05 e or more.", "A Bader charge is not an oxidation state: in a salt it's usually smaller, and in an alloy it also counts how the atoms share the space.", "Our own script averages the atoms' charges, and gives any maximum of the density on a bond between two like atoms of a non-metal or metalloid to those atoms.", "The remaining notes are on the crystal's structure and ground state.", "The gap in r²SCAN is typically 20 to 30% too narrow, by our tests."], "caution": "The crystal's structure or ground state is in some doubt; see the notes after the results.", "structure": {"cell": {"a": 8.542, "b": 3.472, "c": 14.324, "beta": 98.76}, "sites": [["Y", "2e", 0.0051, 0.25, 0.1075], ["Y", "2e", 0.3169, 0.25, 0.492], ["Y", "2e", 0.3191, 0.25, 0.7845], ["Y", "2e", 0.3681, 0.25, 0.0634], ["Y", "2e", 0.6796, 0.25, 0.7192], ["Y", "2e", 0.9554, 0.25, 0.384], ["O", "2e", 0.1264, 0.25, 0.9644], ["O", "2e", 0.1805, 0.25, 0.3147], ["O", "2e", 0.2174, 0.25, 0.6306], ["O", "2e", 0.4678, 0.25, 0.9265], ["O", "2e", 0.4861, 0.25, 0.2286], ["O", "2e", 0.5627, 0.25, 0.571], ["O", "2e", 0.7981, 0.25, 0.8712], ["O", "2e", 0.8454, 0.25, 0.2166], ["O", "2e", 0.8796, 0.25, 0.5315]], "relaxed_in": "r²SCAN", "starting_structure": "a calculated one from the Alexandria database"}, "values": {"mean_charges_e": {"Y": 2.2, "O": -1.47}, "charges_of_unlike_sites_e": {"O1": -1.46, "O2": -1.46, "O3": -1.46, "O4": -1.44, "O5": -1.49, "O6": -1.45, "O7": -1.5, "O8": -1.47, "O9": -1.47}, "mean_basin_volumes_Å3": {"Y": 12.5, "O": 15.0}}, "ground_state": {"method": "r²SCAN", "program": "our DFT code", "energy_above_hull_meV_per_atom": 41, "magnetic_order": "none"}, "notes_on_the_results": {"notes": ["The remaining notes are on the crystal's structure and ground state.", "The crystal lies 41 meV per atom above another structure of this formula, a measured one (COD 1513300) in space group Ia-3."]}, "run_times": {"this_property": ["Our DFT code, r²SCAN single point with Bader charges (30 atoms, 108 k-points): 18 s on 16 vCPUs (AMD EPYC)."]}}